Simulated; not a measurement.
{"formula": "La2AuGa3", "space_group": "Fmmm", "property": "orbital make-up of the electronic states", "method": {"name": "r²SCAN, with Löwdin's projections of the states", "program": "our DFT code", "known_error": "In our tests on 61 crystals, our DFT code and VASP agreed within 0.05 eV on a centre and 1 point on a share nine times in ten, but another choice of orbitals often changes a share by 10 to 60% of itself, and typically moves a centre by 0.1 eV, or by 0.3 for an early metal's d and 0.7 for a metal's p."}, "notes": ["Our DFT code projects the states on free atoms' orbitals, made orthogonal by Löwdin's method, and our own script averages over energy, so counts and shares are approximate.", "A shell's centre is the mean energy of the middle 80% of its filled states, over all its element's atoms, and its marks are the means around their 10% and 90% points. Its count includes its share of the bonds, so a formally empty shell has one too.", "Energies are from the Fermi level, and states are counted down to −12 eV, or −17 for La 5d, Ga 4s and Ga 4p. A shell may have gaps between its marks, so its centre is a mean and needn't be a level. Weight in a distant band can pull a mark far out, and the centre too.", "Densities of states are of both spins, and are converged to about 5%, except beside narrow peaks and in dips. Those at the Fermi level are averaged over about 0.1 eV, so beside a steep edge they take in its tail.", "The rest of the states lies in shells that aren't named, such as most elements' outer s, or in no orbital, as between the atoms. Most metals' empty p shells aren't projected on, so their neighbours' counts and shares take in part of that weight.", "The d shell of La is wide enough to take in part of the neighbours' states, so its weight in the filled states and at the Fermi level can be too high.", "The f shell of La is empty in the free atom, so its count is mixed in from other states, and its weight in the filled states and at the Fermi level depends much on the projection.", "These states are calculated without spin–orbit coupling, which would split Au 5d."], "values": {"filled_shells": {"La 5d": {"electrons_per_atom": 2.0, "centre_eV": -2.09, "lower_mark_eV": -6.5, "upper_mark_eV": -0.2}, "La 4f": {"electrons_per_atom": 0.1, "centre_eV": -1.55, "lower_mark_eV": -5.1, "upper_mark_eV": -0.2}, "Au 5d": {"electrons_per_atom": 9.5, "centre_eV": -4.94, "lower_mark_eV": -5.7, "upper_mark_eV": -4.2}, "Ga 4s": {"electrons_per_atom": 1.1, "centre_eV": -6.46, "lower_mark_eV": -8.3, "upper_mark_eV": -2.6}, "Ga 4p": {"electrons_per_atom": 2.3, "centre_eV": -2.15, "lower_mark_eV": -6.1, "upper_mark_eV": -0.4}}, "states_at_the_fermi_level_per_eV_per_atom": 0.66, "mean_states_per_eV_per_atom_in_ranges_from_the_fermi_level": {"−1.5 to 0 eV": 0.69, "−0.3 to 0 eV": 0.7, "0 to 0.3 eV": 0.51, "0 to 1.5 eV": 0.45}, "shares_at_the_fermi_level_percent": {"La 5d": 49, "Ga 4p": 37, "La 4f": 4, "Au 5d": 2, "Ga 4s": 1, "the rest": 6}, "states_at_the_fermi_level_per_eV_per_atom_of_its_element": {"La 5d": 0.97, "La 4f": 0.088, "Au 5d": 0.093, "Ga 4s": 0.009, "Ga 4p": 0.48}}, "structure": {"cell": {"a": 8.478, "b": 8.876, "c": 15.341}, "sites": [["La", "8f", 0.25, 0.25, 0.25], ["La", "8g", 0.2375, 0, 0], ["Au", "8i", 0, 0, 0.168], ["Ga", "8i", 0, 0, 0.3378], ["Ga", "16m", 0, 0.2424, 0.4185]], "relaxed_in": "r²SCAN", "starting_structure": "a calculated one from the Alexandria database"}, "ground_state": {"method": "r²SCAN", "program": "our DFT code", "energy_above_hull_meV_per_atom": 37, "magnetic_order": "none"}, "notes_on_the_results": {"notes": ["Within 1.5 eV of the Fermi level the density of states, per eV and atom and averaged over about 0.1 eV, is highest (0.92) at −0.60 eV. It stays above half of that from −1.98 to +0.72 eV, which reaches beyond those 1.5 eV. Within 1.5 eV of the Fermi level it is lowest (0.19) at +1.40 eV."]}, "run_times": {"this_property": ["Our DFT code, r²SCAN single point with density of states (12 atoms, 6×6×6 k-mesh, 12×12×12 k-mesh for the density of states): 2.1 min on 16 vCPUs (Intel Xeon)."]}}